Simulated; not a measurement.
{"formula": "Y3PtSi3", "space_group": "Imm2", "property": "relaxed structure and formation energy", "method": {"name": "r²SCAN", "program": "dft", "known_error": "On alloys and other crystals with few anions or none in our tests, it missed measured formation enthalpies by 0.05 eV per atom and volumes by 1.5% on average. Its competing phases and elements may have used any of our builds. Put on one zero, their energies agreed within 0.13 meV per atom in nine of ten, but about one magnetic run in fifty ended in another state."}, "notes": ["A learned potential took the relaxation's first steps, and DFT finished it. No distortion of lower symmetry was looked for, except any that an order of spins or orbitals brings, so the crystal may be unstable against one.", "The values with spin–orbit coupling rest on a further run, with no atom moved and the spins started along c. All the others leave it out.", "The hull is built from a list of measured and predicted phases of these elements, in the same method. Most of those were relaxed by a learned potential and then loosely by DFT, which in a few left the potential's cell as it was.", "In our tests the cohesive energies of 22 transition metals missed by 0.4 eV per atom on average, and a compound carries its elements' errors in proportion.", "The states at the Fermi level are averaged over about 0.1 eV.", "A label such as Y1 counts that element's sites, in the structure's order.", "The formation energy is relative to hcp Y (ferromagnetic in r²SCAN, unlike the real metal; the moments lower that metal by about 40 meV per Y atom), fcc Pt and diamond Si."], "caution": "Some of these results are doubtful; see the notes after them.", "structure": {"cell": {"a": 3.952, "b": 4.205, "c": 17.89}, "sites": [["Y", "2a", 0, 0, 0], ["Y", "2a", 0, 0, 0.3686], ["Y", "2b", 0, 0.5, 0.6844], ["Pt", "2b", 0, 0.5, 0.1188], ["Si", "2a", 0, 0, 0.5381], ["Si", "2a", 0, 0, 0.8305], ["Si", "2b", 0, 0.5, 0.2491]], "relaxed_in": "r²SCAN", "before_relaxation": {"source": "a guess, made by putting other elements into a known structure and scaling its cell", "space_group": "Imm2", "cell": {"a": 3.96, "b": 4.199, "c": 17.662}, "sites": [["Y", "2a", 0, 0, 0], ["Y", "2a", 0, 0, 0.3663], ["Y", "2b", 0, 0.5, 0.6811], ["Pt", "2b", 0, 0.5, 0.1148], ["Si", "2a", 0, 0, 0.5436], ["Si", "2a", 0, 0, 0.8261], ["Si", "2b", 0, 0.5, 0.2414]]}}, "values": {"formation_energy_eV_per_atom": -1.014, "energy_above_hull_meV_per_atom": 54, "cohesive_energy_eV_per_atom": 5.59, "band_gap_eV": 0.0, "states_at_fermi_level_per_eV_per_atom": 0.62, "unenhanced_sommerfeld_coefficient_mJ_per_K2_per_mol_of_atoms": 1.47, "density_g_per_cm3": 6.1, "volume_Å3_per_atom": 21.24, "magnetic_order": "ferromagnetic", "kind_of_order_is_decided_in_this_method": false, "net_moment_μB_per_formula_unit": 0.25, "formation_energy_with_spin_orbit_eV_per_atom": -1.012, "band_gap_with_spin_orbit_eV": 0.0, "dimensions_of_bonding": 3, "is_polar": true, "nearest_neighbours_Å": {"Pt–Si": 2.33, "Si–Si": 2.45, "Y–Si": 2.96}, "neighbours": {"Y1": "5 Si (4 at 2.96 and 1 at 3.03 Å), 2 Pt at 2.99 Å and 4 Y at 3.72 Å", "Y2": "7 Si (4 at 2.97, 2 at 3.00 and 1 at 3.03 Å) and 4 Y at 3.72 Å", "Y3": "8 Si (4 at 3.11, 2 at 3.35 and 2 at 3.36 Å) and 4 Pt at 3.11 Å", "Pt": "3 Si (1 at 2.33 and 2 at 2.45 Å) and 6 Y (2 at 2.99 and 4 at 3.11 Å)", "Si1": "2 Pt at 2.45 Å (108° apart) and 7 Y (4 at 2.96, 1 at 3.03 and 2 at 3.36 Å)", "Si2": "2 Si at 2.45 Å (107° apart) and 7 Y (4 at 2.97, 1 at 3.03 and 2 at 3.35 Å)", "Si3": "1 Pt at 2.33 Å, 2 Si at 2.45 Å and 6 Y (2 at 3.00 and 4 at 3.11 Å)"}, "shortest_distances_of_other_pairs_Å": {"Pt–Pt": 3.95}, "lowest_mixture_of_other_formulas": [{"formula": "YSi", "space_group": "Cmcm", "share_of_atoms": 0.571, "formation_energy_eV_per_atom": -0.9, "structure_is_from": "the Materials Project"}, {"formula": "YPtSi", "space_group": "Pmmn", "share_of_atoms": 0.429, "formation_energy_eV_per_atom": -1.292, "structure_is_by_analogy": true}], "energy_above_that_mixture_meV_per_atom": 54}, "notes_on_the_results": {"notes": ["Another structure of this formula, one built by analogy with a form of Sc₃PtSi₃, in space group Pnma, lies 39 meV per atom below the crystal. That structure has a formation energy of −1.053 eV per atom and 20.0 Å³ per atom, and is listed with 28 atoms in its primitive cell. On its own mesh of k-points, that structure's gap is zero in r²SCAN.", "The magnetic order is undecided, since the lowest states are too close to rank with confidence. DFT often gives a metal weak moments that the real one lacks, so this one's may not be real.", "Its states at the Fermi level have no value with spin–orbit coupling, since the ground state and the further runs with it and without it don't all have the same net moment, which may or may not be the coupling's doing."]}, "run_times": {"relaxation_and_ground_state": ["The learned potential PET-MAD, first guess at the structure, which DFT may not use (7 atoms): 12 s on 4 vCPUs (AMD EPYC).", "r²SCAN single point, 9 runs (7 atoms): from 9 s (243 k-points, light settings) to 39 s (243 k-points, spin-polarised, light settings) on 4 vCPUs, summing to 3.6 min.", "r²SCAN single point, 5 runs (spin-polarised): from 12 s (14 atoms, 120 k-points, light settings) to 92 s (14 atoms, 144 k-points, light settings) on 16 vCPUs, summing to 4.2 min.", "r²SCAN relaxation (7 atoms, 320 k-points, spin-polarised, 6 steps): 42 s on 16 vCPUs (Intel Xeon).", "r²SCAN single point with band energies (7 atoms, 640 k-points, bands at 282 k-points, spin-polarised): 27 s on 16 vCPUs (AMD EPYC).", "r²SCAN single point with density of states (7 atoms, 144 k-points, 1,152-point k-mesh for the density of states, spin-polarised): 28 s on 16 vCPUs (Intel Xeon).", "r²SCAN+SOC single point with density of states (7 atoms, 144 k-points, 1,152-point k-mesh for the density of states): 61 s on 16 vCPUs (Intel Xeon).", "Together these used 2.1 vCPU-hours."]}}